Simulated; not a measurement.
{"formula": "PbSe2", "space_group": "Pnnm", "property": "refractive index and optical absorption", "method": {"name": "r²SCAN with spin–orbit coupling, by independent particles, with the shift that would give HSE06's gap without the coupling, and without excitons, local fields or phonons", "program": "dft", "known_error": "In our tests it missed 15 measured gaps of compounds of Tl, Pb or Bi by 0.4 eV on average, mostly too low, and eight refractive indices were 4% too high."}, "notes": ["Each transition is smeared by 0.1 eV, which limits how well an onset is placed.", "The remaining notes are on the crystal's structure and ground state.", "Without spin–orbit coupling, the gap in r²SCAN+rVV10 of a compound of Pb, Bi or Po can be far wider than the real one, as it is in PbTe and Bi₂Te₃.", "With spin–orbit coupling a gap in r²SCAN+rVV10 is usually too narrow, so it needn't be nearer the real one than the gap without."], "caution": "Some of these results are doubtful; see the notes after them.", "structure": {"cell": {"a": 5.656, "b": 7.416, "c": 4.458}, "sites": [["Pb", "2a", 0, 0, 0], ["Se", "4g", 0.1545, 0.3922, 0]], "relaxed_in": "r²SCAN+rVV10", "starting_structure": "a calculated one from the Alexandria database"}, "values": {"refractive_index_at_long_wavelengths": 3.82, "electronic_permittivity": 14.6, "refractive_index_at_589_nm": 3.11, "refractive_index_at_589_nm_by_polarisation": {"along a": 3.54, "along b": 2.31, "along c": 3.43}, "birefringence_at_long_wavelengths": 1.587, "birefringence_at_589_nm": 1.232, "abbe_number": null, "onset_of_direct_absorption_at_1_per_μm_eV": 0.55, "onset_above_band_gap_eV": 0.18, "onset_of_direct_absorption_at_10_per_μm_eV": 0.95, "direct_absorption_at_589_nm_per_μm": 21, "efficiency_of_an_ideal_solar_cell_0.5_μm_thick_by_direct_absorption_percent": 7.6}, "ground_state": {"method": "r²SCAN+rVV10", "program": "dft", "energy_above_hull_meV_per_atom": 107, "magnetic_order": "none"}, "notes_on_the_results": {"notes": ["Every transition is moved up by 0.36 eV, which without the coupling would make the least direct gap 1.09 eV, as in HSE06. The coupling narrows r²SCAN's least direct gap by 0.54 eV, to 0.19 eV, which the shift makes 0.55 eV. It narrows r²SCAN's band gap by 0.33 eV, and the same change turns the 0.70 eV in HSE06 into 0.37 eV.", "Some polarisation reaches 1 per μm at 0.55 eV, and at 0.83 eV all of them do, a spread of 0.28 eV. By axis, it is first reached at 0.83 eV along a, 0.55 eV along b and 0.83 eV along c.", "Up to 8 eV, the mean ε₂, smoothed by 0.1 eV, has peaks of 10 at 1.1 eV, 8.9 at 2.7 eV and 11 at 5.1 eV.", "Light of 589 nm lies above the direct gap, so the index there is the real part of a complex one, which we haven't tested and which can change fast with the wavelength. The mean index rises by 0.2910 from 656 to 486 nm, for an Abbe number of 7.3, which doesn't count, since the crystal absorbs at or near those wavelengths.", "Sunlight (AM1.5G) offers 67.3 mA/cm² above the band gap of 0.37 eV, of which a film 500 nm thick on a mirror, with no reflection at its front, absorbs 64.1 by direct transitions. With only the radiative loss of a perfect absorber with that gap, a film's efficiency would be 7.6%. That is as uncertain as the absorption near the edge.", "Without the coupling, by the same functional and shift, absorption would reach 1 per μm at 1.09 eV, which is 0.39 eV above its band gap of 0.70 eV; the spread between polarisations would be 0.13 eV; at 589 nm the absorption would be 17 per μm and the index 3.07; a film's efficiency would be 16.9%.", "Local fields, which are strong in a molecule or a molecular ion, would lower the index most along its bonds, and can halve the birefringence. The shift exceeds the unshifted direct gap with the coupling, so the strength of the absorption near the edge is uncertain.", "The remaining notes are on the crystal's structure and ground state.", "Another structure of this formula, one from the Materials Project in space group I4/mcm, lies 76 meV per atom below the crystal."]}, "run_times": {"this_property": ["r²SCAN single point, 2 runs (6 atoms): 5 s (48 k-points) and 8 s (200 k-points) on 4 vCPUs (AMD EPYC).", "r²SCAN single point with band energies, 4 runs (6 atoms, 120 k-points): from 7 s (bands at 26 k-points) to 15 s (bands at 137 k-points) on 4 vCPUs (AMD EPYC), summing to 38 s.", "HSE06 single point with band energies (6 atoms, 72 k-points, bands at 9 k-points): 17 s on 16 vCPUs (AMD EPYC).", "r²SCAN+SOC single point with band energies (6 atoms, 72 k-points, with a search for the band edges over many further k-points): 9 s on 16 vCPUs (AMD EPYC).", "r²SCAN+SOC ground state and band symmetries (6 atoms, 144 k-points): 42 s on 16 vCPUs (AMD EPYC).", "r²SCAN+SOC single point with independent-particle optics (6 atoms, 192 k-points, 5,184-point k-mesh for the optics, 160 bands): 6.7 min on 16 vCPUs (AMD EPYC).", "r²SCAN single point with independent-particle optics (6 atoms, 192 k-points, 5,184-point k-mesh for the optics, 80 bands): 48 s on 16 vCPUs (AMD EPYC).", "r²SCAN single point with independent-particle optics (6 atoms, 180 k-points, 90-point k-mesh for the optics, 80 bands, k·p interpolation between the k-points): 40 s on 4 vCPUs (AMD EPYC).", "Together these used 2.4 vCPU-hours."]}}